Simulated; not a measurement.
{"formula": "Ba2SrSnSe4", "space_group": "P2/m", "property": "phonon spectrum", "method": {"name": "harmonic phonons by finite displacements in r²SCAN+rVV10", "program": "Our DFT code for the forces and phonopy 4.13 for the interpolation, with our own scripts for the force constants and sums", "known_error": "In our tests of r²SCAN, 11 of 136 crystals with a measured structure had an imaginary mode, and in 7 crystals whose lowest mode was at 20i to 73i cm⁻¹, VASP's lay within 9 cm⁻¹ of it."}, "notes": ["The force constants are from frozen waves at 8 distinct wavevectors, on a superlattice that is at least 9 Å across.", "The LO–TO splitting is from Born charges and ε∞ found by perturbation theory in our DFT code with r²SCAN.", "The optical frequencies at Γ are without the shift of the longitudinal modes.", "The zone's boundary is listed only where a wave doubles the cell.", "The dispersion's lines are in the reciprocal axes of the conventional cell, and run from Γ up to the wave that doubles the primitive cell. A point with * is interpolated, which is least sure for the lowest branches, and can make a real mode imaginary. At ζ = 0 the longitudinal modes have their shift for that direction. On a superlattice under 10 Å across, a low mode with * can be off by half or more, as one was in our test of HfVGe.", "A negative frequency is an imaginary one.", "Wavevectors q are in the reciprocal axes of the conventional cell.", "The values leave out spin–orbit coupling.", "The remaining notes are on the crystal's structure and ground state.", "The gap in r²SCAN+rVV10 is typically 20 to 30% too narrow, by our tests."], "caution": "Some of these results are doubtful; see the notes after them.", "structure": {"cell": {"a": 7.795, "b": 4.507, "c": 7.82, "beta": 109.43}, "sites": [["Ba", "1a", 0, 0, 0], ["Ba", "1f", 0, 0.5, 0.5], ["Sr", "1e", 0.5, 0.5, 0], ["Sn", "1g", 0.5, 0, 0.5], ["Se", "2m", 0.266, 0, 0.7531], ["Se", "2n", 0.2672, 0.5, 0.2577]], "relaxed_in": "r²SCAN+rVV10", "starting_structure": "a calculated one from the Alexandria database"}, "values": {"has_imaginary_modes": true, "most_imaginary_frequency_cm-1": -46, "most_imaginary_at": "q = (0, 1/2, 0)", "highest_frequency_cm-1": 185, "optical_frequencies_at_gamma_cm-1": [-23, 44, 53, 54, 76, 89, 91, 99, 101, 101, 108, 109, 118, 120, 130, 137, 138, 138, 142, 147, 151], "highest_longitudinal_frequency_at_gamma_cm-1": 185, "frequencies_at_zone_boundary_cm-1": {"q = (0, 1/2, 0)": [-46, 53, 60, 63, 70, 73, 76, 77, 79, 94, 102, 107, 107, 110, 116, 116, 118, 119, 130, 141, 141, 143, 146, 148], "q = (1/2, 1/2, 1/2)": [-43, 41, 52, 54, 56, 58, 65, 85, 88, 97, 100, 102, 105, 106, 107, 118, 120, 133, 135, 141, 142, 145, 147, 147], "q = (1/2, 0, 1/2)": [-28, 38, 38, 40, 40, 59, 61, 62, 90, 90, 102, 102, 107, 110, 110, 119, 119, 135, 137, 139, 148, 148, 149, 152], "q = (0, 1/2, 1/2)": [-8, 61, 62, 65, 66, 73, 75, 84, 87, 94, 94, 98, 101, 104, 115, 120, 121, 128, 130, 136, 139, 144, 146, 151], "q = (0, 0, 1/2)": [5, 38, 55, 56, 61, 69, 75, 76, 79, 82, 83, 89, 96, 106, 116, 118, 125, 128, 132, 136, 138, 146, 171, 179], "q = (1/2, 0, 0)": [11, 44, 54, 54, 65, 71, 74, 74, 76, 83, 85, 95, 96, 103, 116, 117, 124, 130, 131, 137, 139, 143, 171, 178], "q = (1/2, 1/2, 0)": [13, 53, 56, 62, 75, 76, 79, 82, 87, 91, 93, 96, 104, 109, 114, 115, 122, 129, 131, 134, 140, 145, 146, 149]}, "dispersion_cm-1": {"(ζ, 0, 0)": {"ζ = 0": [-23, 0, 0, 0, 50, 54, 54, 80, 91, 91, 99, 101, 108, 109, 117, 118, 120, 136, 137, 138, 142, 145, 147, 184], "ζ = 1/8*": [-20, 14, 16, 21, 52, 55, 55, 80, 89, 90, 97, 99, 109, 111, 118, 119, 121, 128, 138, 138, 140, 143, 155, 183], "ζ = 1/4*": [-12, 27, 32, 41, 54, 58, 62, 80, 83, 90, 93, 93, 111, 114, 115, 118, 121, 123, 132, 137, 140, 144, 163, 182], "ζ = 3/8*": [6, 39, 46, 54, 60, 63, 71, 76, 79, 88, 89, 91, 102, 108, 115, 117, 123, 127, 131, 137, 139, 143, 169, 180], "ζ = 1/2": [11, 44, 54, 54, 65, 71, 74, 74, 76, 83, 85, 95, 96, 103, 116, 117, 124, 130, 131, 137, 139, 143, 171, 178]}, "(0, ζ, 0)": {"ζ = 0": [0, 0, 0, 44, 49, 53, 54, 76, 89, 92, 99, 101, 108, 109, 118, 119, 120, 130, 137, 138, 142, 147, 151, 184], "ζ = 1/8*": [18, 22, 36, 43, 54, 58, 66, 74, 87, 92, 96, 100, 107, 110, 118, 120, 123, 128, 133, 135, 142, 146, 149, 181], "ζ = 1/4*": [21, 35, 44, 60, 66, 69, 73, 82, 83, 93, 97, 98, 103, 109, 114, 120, 121, 126, 128, 130, 141, 142, 145, 175], "ζ = 3/8*": [-35, 47, 51, 69, 70, 74, 79, 80, 82, 92, 98, 104, 108, 109, 112, 117, 122, 124, 127, 130, 141, 142, 143, 163], "ζ = 1/2": [-46, 53, 60, 63, 70, 73, 76, 77, 79, 94, 102, 107, 107, 110, 116, 116, 118, 119, 130, 141, 141, 143, 146, 148]}, "(0, 0, ζ)": {"ζ = 0": [-23, 0, 0, 0, 46, 54, 59, 78, 90, 91, 101, 101, 108, 109, 118, 120, 120, 133, 137, 138, 139, 147, 150, 185], "ζ = 1/8*": [-20, 15, 16, 20, 47, 55, 61, 77, 89, 91, 97, 98, 111, 111, 119, 120, 121, 128, 131, 138, 142, 147, 155, 184], "ζ = 1/4*": [-14, 27, 32, 40, 49, 58, 68, 76, 84, 90, 93, 93, 113, 114, 115, 118, 122, 124, 129, 137, 141, 147, 163, 183], "ζ = 3/8*": [-6, 36, 46, 52, 60, 62, 74, 78, 78, 85, 86, 95, 99, 110, 115, 117, 124, 127, 130, 136, 139, 147, 169, 181], "ζ = 1/2": [5, 38, 55, 56, 61, 69, 75, 76, 79, 82, 83, 89, 96, 106, 116, 118, 125, 128, 132, 136, 138, 146, 171, 179]}}, "density_of_states": {"bin_width_cm-1": 10, "percent_of_modes": [0, 1, 1, 2, 4, 8, 8, 6, 8, 8, 10, 10, 9, 8, 10, 3, 2, 1, 0], "percent_imaginary": 1.4}, "mean_frequency_cm-1": null, "zero_point_energy_meV_per_atom": null, "vibrational_entropy_J_per_K_mol_atoms": null, "isochoric_heat_capacity_J_per_K_mol_atoms": null}, "ground_state": {"method": "r²SCAN+rVV10", "program": "our DFT code", "energy_above_hull_meV_per_atom": 61, "magnetic_order": "none"}, "notes_on_the_results": {"notes": ["There are imaginary modes at 5 of the 8 wavevectors that were calculated. The lowest calculated mode is 46i cm⁻¹ at q = (0, 1/2, 0). It has 55% of its kinetic energy on Sn, 35% on Se and 10% on Ba. Sn moves furthest. So the crystal would distort at 0 K, unless zero-point motion prevents it. Heat can make such a structure stable, which harmonic phonons can't show.", "The sums over the modes don't count as values, since they need every mode to be real. With every imaginary mode, which is 1.4% of all, taken as a real one of the same size, the sums over the zone give a mean frequency of 99 cm⁻¹, a zero-point energy of 18.4 meV per atom, and at 298 K an entropy of 46.0 and a heat capacity of 24.4 J/(K·mol of atoms)."]}, "run_times": {"this_property": ["Our DFT code, r²SCAN+rVV10 single point, 25 runs (8 atoms, 96 k-points): 17 to 52 s each on 4 vCPUs, summing to 14 min.", "Our DFT code, r²SCAN+rVV10 single point, 53 runs (16 atoms, 48 k-points): 11 to 24 s each on 16 vCPUs, summing to 15 min.", "Our DFT code, r²SCAN DFPT permittivity and Born charges with their ground state (8 atoms, 54 k-points, 128-point k-mesh for the density and further k-points of its own for the field's response): 41 s on 16 vCPUs (AMD EPYC).", "phonopy, phonon spectrum and thermal properties from given force constants (8 atoms): 2 s on 4 vCPUs (Intel Xeon).", "phonopy, phonon density of states from given force constants (8 atoms): 1 s on 4 vCPUs (AMD EPYC).", "phonopy, phonon dispersion from given force constants (8 atoms): 1 s on 4 vCPUs (AMD EPYC).", "Together these used 5.0 vCPU-hours."]}}